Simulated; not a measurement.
{"formula": "Sr3Al3Ge2SbO14", "space_group": "P321", "property": "point defect", "of": {"defect": "Sr vacancy"}, "method": {"name": "r²SCAN supercell at one k-point, searched from several starting structures in PBEsol, corrected for its size, and set against HSE06's band edges", "program": "VASP 6.6.1, with our DFT code for the band edges and the permittivity, and pydefect 0.10.1 for the correction", "known_error": "This sort of defect wasn't checked systematically, but donors' levels deeper than 0.1 eV were 0.4 eV from measured ones on average, and anion vacancies' 0.6 eV, and localised holes were up to 0.8 eV too deep; formation energies were 0.5 eV off for Schottky and Frenkel pairs, nearly all in halides, and a like calculation of neutral oxygen vacancies was 0.8 eV off."}, "notes": ["Charges from +4 to −2 were calculated, in a supercell of 69 atoms whose images lie 9.7 Å apart. There, at one mean-value k-point, away from Γ, VASP relaxed 44 defect structures with PBEsol, and then, with r²SCAN, the best at each charge that the defect held. A relaxation stops, often at its first step in the second functional, once it is predicted to gain under 4 meV more in the first or 8 meV in the second, and that gain is counted. One that runs out of steps may have up to 50 meV left. The size correction (after Kumagai and Oba) uses a static permittivity of 9.5 to 12.5 by axis.", "The remaining notes are on the crystal's structure and ground state.", "The gap in r²SCAN is typically 20 to 30% too narrow, by our tests."], "caution": "Some of these results are doubtful; see the notes after them.", "values": {"host_band_gap_eV": 5.47, "stable_charges": [0, -1, -2], "further_charges_may_be_stable": true, "transition_levels": [{"charges": "0/-1", "above_valence_band_eV": null, "below_conduction_band_eV": null}, {"charges": "-1/-2", "above_valence_band_eV": 2.16, "below_conduction_band_eV": 3.31, "kind": "hole localised at the defect"}], "formation_energy_with_fermi_level_at_valence_band_top_eV": {"0": 5.18, "-1": 5.79, "-2": 7.95}, "formation_energy_with_fermi_level_in_mid_gap_eV": 2.48, "growth_for_these_energies": {"favours_the_defect": "most", "chemical_potentials_from_elements_at_0_K_eV": {"Sr": -6.26}, "in_equilibrium_with": ["O₂ gas at 1000 K and 1 bar", "solid SrSb₂O₆ from the Materials Project", "solid GeO₂ from the Materials Project", "solid Al₂GeO₅ (structure by analogy)"]}, "opposite_growth": {"chemical_potentials_from_elements_at_0_K_eV": {"Sr": -4.07}, "in_equilibrium_with": ["elemental Sb", "solid Sr₂Al₂GeO₇ (structure by analogy)", "solid Sr₂GeO₄ from the Materials Project", "solid Sr₂Sb₂O₅ (structure by analogy)"], "adds_to_formation_energy_eV": 2.19}, "unpaired_electrons": {"0": 0, "-1": 1, "-2": 0}, "capture_of_a_carrier": {"charge_before": -1, "captures": "electron", "zero_phonon_line_eV": 3.31, "relaxation_energy_eV": 1.5, "mean_phonon_energy_meV": 64, "huang_rhys_factor": 23.4, "classical_barrier_to_nonradiative_capture_eV": 0.55, "emission_peak_if_radiative_eV": 1.81, "emission_width_at_300_K_eV": 0.79}}, "structure": {"cell": {"a": 8.311, "c": 5.051}, "sites": [["Sr", "3e", 0.4259, 0, 0], ["Al", "3f", 0.7512, 0, 0.5], ["Ge", "2d", "1/3", "2/3", 0.4771], ["Sb", "1a", 0, 0, 0], ["O", "2d", "1/3", "2/3", 0.8167], ["O", "6g", 0.0968, 0.2195, 0.7633], ["O", "6g", 0.1586, 0.6998, 0.334]], "relaxed_in": "r²SCAN", "starting_structure": "a calculated one from the Materials Cloud three-dimensional crystals database, as copied in the data set Massive Atomic Diversity"}, "ground_state": {"method": "r²SCAN", "program": "our DFT code", "energy_above_hull_meV_per_atom": 0, "magnetic_order": "none"}, "notes_on_the_results": {"notes": ["Aligned by the mean electrostatic potential, HSE06's valence-band top lies 0.83 eV below r²SCAN's, and its conduction-band bottom 0.30 eV above r²SCAN's, whose gap is 4.34 eV with the supercell's settings. These values leave out spin–orbit coupling, which hardly changes the ground state's gap. Unless it is said below, a deep level stays put while those edges move, so its depth changes by that edge's shift.", "The level (0/−1) isn't settled, since if the localised hole comes out too deep, it comes out too near the valence band. The crossing (0/−2) doesn't depend on that, and lies 1.38 eV above the valence-band top. At the level (−1/−2) the hole is localised on a pair of O that were 2.71 Å apart. Its energy is taken from the orbital that it empties, in the distorted cell with that orbital filled, since r²SCAN would spread it out, and moves with the valence-band top from r²SCAN to HSE06.", "At a charge of −2, its 8 nearest O (at first 2.53 to 2.91 Å away) move by 0.1 to 0.3 Å outwards. At a charge of 0, one O atom nearby moves 1.3 Å, and then has 1 O at 1.51 Å, while one other O atom moves 0.7 Å towards the site. At a charge of −1 the defect has the localised hole. It is shared by two O, which close from 2.71 to 2.32 Å and hold 57% and 37% of its orbital.", "At a charge of −1 the defect can capture an electron from the conduction-band bottom, which frees 3.31 eV. The atoms then move, by 2.7 amu^½ Å in mass-weighted distance, and give 1.50 eV to phonons, so the emission peaks at 1.81 eV. Of that relaxation, 0.40 eV is the correction for the cell's size, mostly for the ions' polarisation beyond it. The motion and its forces are only those within the cell. By the forces that set off that motion, the phonons' mean energy is 64 meV, and so the Huang–Rhys factor is 23. That makes the band 0.73 eV wide at half its height in the cold, and 0.79 eV at 300 K. The two states' parabolas cross 0.55 eV up, which is the classical barrier to capture without light. Any error in HSE06's gap passes into these energies. Stiff modes rule the phonons' mean energy, so the Huang–Rhys factor is a lower bound. The electron is taken from its band's edge, though by this method it first traps itself in this crystal, by 0.36 eV, which would lower the zero-phonon line by as much. In our tests in GaN, this method's emission peaks were 0.15 to 0.9 eV too low.", "At a charge of +4 and +2 at least one starting structure didn't settle, or rearranged the whole cell, and is left out. At a charge of 0 or above, the vacancy's holes can bond the anions around it in many ways. So further starting structures brought those anions together, or moved one towards the empty site. The most promising new structures, if any, were also relaxed in r²SCAN, and count where it finds them clearly lower. A still lower one isn't ruled out. At a charge of +1, r²SCAN's own state would be stable. It is left out, since this method can't put a further hole's energy on the same footing as the trapped first one's, so the defect may well turn positive.", "These further numbers aren't settled. States at a charge of +2 and +1 aren't counted, since this method can't put a further, loosely held hole on the same footing as the trapped first one. If they are counted, then by r²SCAN's own states, at +4, +3, +2, +1, 0, −1 and −2, without the trapped one, (+2/+1) lies 0.82 eV above the valence-band top, and (+1/0) lies 0.95 eV above the valence-band top.", "By this method a hole also traps itself in the perfect crystal, by 0.85 eV, so no more than the rest of its depth binds it to the defect.", "These numbers aren't settled, and are only for information. Counted from the valence-band top, the runs put the level (0/−1) at 0.61 eV.", "O₂ is taken as no richer than at 1000 K and 1 bar, and all else is at 0 K. With the Fermi level less than 1.49 eV below the conduction-band bottom its energy is below zero, so it would form until it had pushed the Fermi level back.", "Only the nearest neighbours are listed, so longer bonds may be left out. HSE06 often makes so wide a gap too narrow, by a few tenths of an eV or, in the widest, by over 2 eV, so levels may lie further from one edge or both than is given, and one just inside the true gap may be missed. The edges' error also passes into the formation energies of charged states, and of those with a shallow or localised carrier."]}, "run_times": {"this_property": ["Our DFT code, r²SCAN single point (23 atoms, 36 k-points): 21 s on 4 vCPUs (Intel Xeon Platinum 8259CL).", "Our DFT code, HSE06 single point with band energies (23 atoms, 36 k-points, bands at 2 k-points): 74 s on 16 vCPUs (AMD EPYC).", "Our DFT code, r²SCAN single point with band energies (23 atoms, 72 k-points, bands at 4 k-points): 18 s on 4 vCPUs (AMD EPYC).", "Our DFT code, r²SCAN DFPT Γ-point phonons, permittivity and Born charges with their ground state (23 atoms, 36 k-points, further k-points of its own for the field's response): 71 s on 16 vCPUs (AMD EPYC).", "pydefect, finite-size charge corrections, 47 runs: 2 to 3 s each on 4 vCPUs, summing to 1.8 min.", "Its runs, timed or not, include those on the perfect crystal, and any on an element, but not those behind its hull of competing phases."]}}